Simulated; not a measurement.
{"formula": "Ag", "space_group": "Fm-3m", "property": "vacancy", "of": {"defect": "Ag vacancy", "charge": 0}, "method": {"name": "r²SCAN supercell, relaxed in a fixed cell", "program": "dft", "known_error": "In 25 pure metals the vacancy's energy was 0.3 eV from the measured one on average and up to 1.1 eV off; no alloy or metallic compound was checked, and of magnetic compounds only two oxides, whose O vacancies were 0.3 and 0.9 eV too high."}, "notes": ["It is in a supercell of 48 atoms that repeats every 10.1 Å."], "structure": {"cell": {"a": 4.105}, "sites": [["Ag", "4a", 0, 0, 0]], "relaxed_in": "r²SCAN", "starting_structure": "a measured one from the Crystallography Open Database"}, "values": {"formation_energy_with_its_atom_put_in_its_element_eV": 0.87, "the_same_with_no_atom_moved_eV": 0.91, "element_as": "fcc Ag (space group Fm-3m)", "change_of_net_moment_muB": 0.0}, "measured": ["Measured on Ag (Fm-3m): vacancy formation energy 1.09 eV (single vacancy, bulk and X-ray expansion).", "Measured on Ag (Fm-3m): vacancy formation energy 1.1 eV (monovacancy).", "Measured on Ag (fcc, Fm-3m): vacancy formation energy 1.12 eV."], "ground_state": {"method": "r²SCAN", "program": "dft", "energy_above_hull_meV_per_atom": 0, "magnetic_order": "none"}, "notes_on_the_results": {"notes": ["Relaxing moves the nearest atoms: 12 Ag by 0.04 Å inwards on average.", "A learned potential (PET-OMat) gave DFT its first guess, and found no other low minimum by pushing the atoms around this vacancy."]}, "run_times": {"this_property": ["The learned potential PET-OMat, relaxations of a supercell with a vacancy (47 atoms, 1 defect position): 23 s on 16 vCPUs (AMD EPYC).", "r²SCAN relaxation in a fixed cell, 2 runs (3×3×3 k-mesh): 2.4 min (48 atoms, 4 steps) and 3.0 min (47 atoms, 2 steps) on 16 vCPUs.", "r²SCAN single point, 4 runs (47 atoms): from 59 s (3×3×3 k-mesh) to 6.6 min (180 k-points) on 16 vCPUs, summing to 12 min.", "r²SCAN single point, 2 runs (1 atom): 4 s (1,296 k-points) and 26 s (8,640 k-points) on 4 vCPUs (AMD EPYC).", "Together these used 4.7 vCPU-hours.", "Its runs, timed or not, include those on the perfect crystal, but not any shared ones behind its element's energy."]}}